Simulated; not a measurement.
{"fragment": "MoF3", "formula": "MoF3", "face": "Mo(111)", "about": "Part of a network of reactions for the thermal atomic layer deposition of Mo on itself. The slab was cut from the crystal at rev-vdW-DF2's lattice (a = 3.149 Å), and is 9.7 Å thick, with its lowest 50% of atoms held. In rev-vdW-DF2 its surface energy is 8% above that of the lowest face that was tried, (110). In rev-vdW-DF2's tests of this slab with Cl, CO and an adatom, a finer k-mesh than the energies' moved an energy of adsorption by up to 0.03 eV (1.5%), a wider cell (where the site was the same) by 0.010 eV (0.6%), and more held layers by 0.06 eV (3.7%), where the percentages are of those energies' mean size.", "method": "Plane-wave PAW DFT. rev-vdW-DF2 made the structures and vibrations, from starts that learned potentials proposed, and r²SCAN+rVV10, optB88-vdW and RPBE are single points on those structures. optB88-vdW is close kin to rev-vdW-DF2, so their agreement shows little, and RPBE has no dispersion, so it binds large fragments too weakly. A star marks what is adsorbed. Each fragment is alone in its cell on a clean face, where a film that grows is crowded and rough. Energies are electronic, with no zero-point energy unless they say so. The slab is Mo84, with its lowest 42 atoms held, in a cell of 1.20 nm² by 25 Å, with a dipole correction. Its k-mesh is 2×2 shifted for structures and 3×3 shifted for energies, which are extrapolated from a Gaussian smearing of 0.2 eV. Each energy had a search for lower electronic states. rev-vdW-DF2's also tested for a magnet, and the other methods have spin only where it found one. Free molecules and solids were relaxed in rev-vdW-DF2 too, in cells and meshes of their own, and each method has one cutoff for them and the slab. Atoms count as bonded within 1.22 times the sum of their covalent radii plus 0.1 Å, and hollows of different stacking aren't told apart. Wavenumbers are with the slab held still, so by the reduced mass the stretch of a bond to one of its atoms is too low, by up to about half where that atom is much the lighter.", "search": "The learned potential PET-MAD relaxed 112 starts, which were made by docking it at random sites. It then tried 64 changes to the lowest. Another learned potential relaxed 144 more starts. DFT relaxed 2 of the proposed structures.", "known_errors": ["Against 9 binding energies of H, O and small molecules on Ru, Rh and Ir, derived from measurements, the mean absolute error was 0.33 eV (29% of the mean size) in rev-vdW-DF2, 0.49 (43%) in r²SCAN+rVV10, 0.33 (29%) in optB88-vdW and 0.29 (25%) in RPBE. In rev-vdW-DF2, all of them were too strong. RPBE's error is mostly that of NH₃ and two alkanes, which it binds too weakly or not at all. In rev-vdW-DF2, 7 differences between them of over 0.2 eV (0.61 on average) were 25% off, and 100% had the right sign. So rev-vdW-DF2 missed our pass mark (0.2 eV and 25%, with differences under 50% off and 85% right in sign). Trends between faces are barely tested. No measured case had a halogen, a precursor or a large ligand, or was on Mo or a compound.", "In all 26 whole reactions that were checked against tabulated enthalpies (of metal halides, carbonyls and RuO₄), all four methods put the way from the gaseous precursor to the film too far uphill, by a mean 1.6 to 1.9 eV a molecule (47% to 57% of the mean size). Their spread doesn't show this error, and how it's shared among the steps is unknown.", "A random 75 early fragments were searched again, about three times as hard and from another seed. In rev-vdW-DF2 that found a state over 0.1 eV lower (3% of a mean formation energy) in 6 of them, by at most 0.8 eV. The larger ones among them had had about 50 to 65 starts on PET-MAD, where later ones have 112."], "first_starts_that_became_something_else_on_PET-MAD": {"MoF2* + F*": 17, "MoF* + 2 F*": 2}, "adsorption_energy_eV": {"reaction": "MoF3(g) → MoF3*", "unpaired_electrons_in_the_gas": 3, "rev-vdW-DF2": -6.15, "r²SCAN+rVV10": -6.3, "optB88-vdW": -6.06, "RPBE": -4.93, "range": "1.37 eV, 23% of their mean size (0.24 eV without RPBE)", "signs": "agree"}, "formation_energy_eV": {"reaction": "Mo(solid) + 3 HF(g) → MoF3* + 1.5 H2(g)", "rev-vdW-DF2": -4.64, "r²SCAN+rVV10": -5.16, "optB88-vdW": -4.89, "RPBE": -3.98, "range": "1.18 eV, 25% of their mean size (0.52 eV without RPBE)", "signs": "agree"}, "desorption": {"about": "Whole, by detailed balance with an ideal gas, assuming that every collision sticks with no barrier, on 15 sites a nm². It may react sooner. The adsorbate's atoms vibrate harmonically on a rigid slab, with imaginary modes and those under 50 cm⁻¹ raised to that, which understates the entropy of what is loosely bound.", "°C": [200, 300, 400], "rev-vdW-DF2_zero_point_change_on_adsorbing_eV": 0.02, "free_energy_of_adsorption_at_10_Pa_eV": {"rev-vdW-DF2": [-4.73, -4.45, -4.17], "r²SCAN+rVV10": [-4.88, -4.6, -4.32], "optB88-vdW": [-4.64, -4.35, -4.07], "RPBE": [-3.51, -3.23, -2.94]}, "log10_rate_constant_per_s": {"rev-vdW-DF2": [-46.6, -35.3, -27.4], "r²SCAN+rVV10": [-48.2, -36.7, -28.6], "optB88-vdW": [-45.6, -34.5, -26.7], "RPBE": [-33.6, -24.6, -18.3], "range": [14.6, 12.1, 10.3], "range_without_RPBE": [2.6, 2.2, 1.9]}}, "in_rev-vdW-DF2": {"bonded": "Mo to 7 Mo; F to 1 Mo (×3)", "bonds_to_the_slab_Å": {"Mo1–Mo(s)": [2.47, 2.63, 2.63, 2.64, 3.04, 3.05, 3.05], "F2–Mo(s)": [2.05], "F3–Mo(s)": [2.05], "F4–Mo(s)": [2.05]}, "own_bonds_Å": {"Mo1–F2": 2.18, "Mo1–F3": 2.17, "Mo1–F4": 2.18}, "bader_charge_e": -1.28, "bader_charges_e": {"Mo1": 0.77, "F2": -0.68, "F3": -0.68, "F4": -0.68}, "work_function_eV": {"clean": 4.27, "with_it": 4.95}, "d_band_centre_of_the_bonded_atoms_when_clean_eV": -0.17, "largest_move_of_a_slab_atom_Å": 0.2, "wavenumbers_cm-1": "111 117 118 144 145 197 224 227 250 434 434 463", "poses_and_their_eV_above_it_on_the_structures_mesh": [["Mo to 7 Mo; F to 1 Mo (×3)", 0.0], ["Mo to 7 Mo; F to 2 Mo; F to 1 Mo", 1.22]], "structure_Å": "Mo1 0.00 0.00 0.91; F2 -1.20 -1.37 2.11; F3 1.78 -0.35 2.11; F4 -0.61 1.71 2.11; Mo(s) 0.00 -0.01 -1.56; Mo(s) -2.54 0.49 -0.70; Mo(s) 0.84 -2.44 -0.70; Mo(s) 1.69 1.95 -0.71; Mo(s) -0.84 2.39 0.19; Mo(s) 2.49 -0.48 0.19; Mo(s) -1.67 -1.92 0.19"}, "run_times": ["a search for a fragment's poses with the learned potential PET-MAD (88 atoms): 356 s on 16 vCPUs (AMD EPYC).", "relaxations with a learned potential, and not DFT (88 atoms): 37 s on one shared H100.", "rev-vdW-DF2 relaxation of a slab, 3 runs (84 to 88 atoms): 71 to 524 s each on 16 vCPUs (AMD EPYC, Intel Xeon).", "rev-vdW-DF2 single point on a slab, with a search for lower electronic states, 3 runs (84 to 88 atoms): 55 to 929 s each on 16 vCPUs (AMD EPYC, Intel Xeon).", "r²SCAN+rVV10 single point on a slab, with a search for lower electronic states, 2 runs (84 to 88 atoms): 183 to 558 s each on 16 vCPUs (AMD EPYC, Intel Xeon).", "optB88-vdW single point on a slab, with a search for lower electronic states, 2 runs (84 to 88 atoms): 81 to 105 s each on 16 vCPUs (AMD EPYC, Intel Xeon).", "RPBE single point on a slab, with a search for lower electronic states, 2 runs (84 to 88 atoms): 115 to 168 s each on 16 vCPUs (Intel Xeon).", "rev-vdW-DF2 force constants of an adsorbate by finite differences in the DFT code (88 atoms): 1,265 s on 16 vCPUs (Intel Xeon)."]}